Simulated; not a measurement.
{"formula": "Bi2Ir2O7", "space_group": "Fd-3m", "property": "dilute substitutional solute", "of": {"solute": "Al"}, "method": {"name": "r²SCAN supercell, relaxed in a fixed cell and corrected for its strain", "program": "dft", "known_error": "In pure non-magnetic metals, plain r²SCAN missed 22 measured heats of solution by 0.13 eV on average and up to 0.5, 32 changes of volume by 0.6 Å³ and up to 3.8, with transition metals' the worst, and 18 bindings with a vacancy by 0.07 eV and up to 0.2, and all three heats at saturation were 0.3 to 0.7 eV too high; no compound was checked."}, "notes": ["One atom of Al took the place of one of Bi or Ir or O in a supercell of 88 atoms that repeats every 10.3 Å, and the atoms were relaxed in the fixed cell. Each of four unlike sites was calculated.", "An element's sites are numbered in the order in which the structure lists them.", "The values leave out spin–orbit coupling."], "values": {"replaces": "Bi", "heat_of_solution_from_its_element_eV": -6.38, "chemical_potential_of_the_replaced_atom_for_that_heat_from_its_element_eV": -1.61, "heat_of_solution_at_saturation_eV": 0.32, "change_of_volume_Å3_per_solute_atom": -6.4}, "structure": {"origin_choice": 2, "cell": {"a": 10.333}, "sites": [["Bi", "16c", 0, 0, 0], ["Ir", "16d", 0.5, 0.5, 0.5], ["O", "8a", 0.125, 0.125, 0.125], ["O", "48f", 0.4191, 0.125, 0.125]], "relaxed_in": "r²SCAN", "starting_structure": "a calculated one from the Materials Project"}, "ground_state": {"method": "r²SCAN", "program": "dft", "energy_above_hull_meV_per_atom": 0, "magnetic_order": "none"}, "notes_on_the_results": {"notes": ["Its heat of solution on Bi is −6.38 eV, counted from fcc Al (space group Fm-3m), so dissolving it gives off heat. That is for the growth of the host that favours the solute most, with a chemical potential, counted from the element at 0 K, of −1.61 eV for Bi, in equilibrium with O₂ gas at 1000 K and 1 bar and solid IrO₂ from the Materials Project. The heat would be −5.91 eV on Ir, 0.28 eV on O1 and 3.95 eV on O2, in the growth that favours each. So those differences needn't be site preferences. The Al prefers the site of Bi to that of Ir by 0.52 eV where the host is grown poorest in Bi, the site of Bi to that of Ir by 0.42 eV where it is poorest in Ir, and the site of Bi to that of Ir by 0.60 eV where it is poorest in O. At saturation the heat on Bi is 0.32 eV, with chemical potentials, counted from the elements at 0 K, of −6.22 eV for Al and −1.12 eV for Bi, in equilibrium with solid IrO₂ from the Materials Project and solid Bi₂Al₄O₉ from the Materials Project. The higher the heat at saturation, the less dissolves.", "With the Al on Bi, relaxing moves the nearest atoms: 8 O by between 0.65 Å inwards and 0.19 Å outwards. The Al ends 0.79 Å off the site, and as nearest neighbours has 4 O at 1.75 to 1.83 Å. By the cell's stress and the host's bulk modulus, each atom of Al would shrink the crystal by 6.4 Å³, or 51% of a mean atom's volume. For the fixed cell's strain, 0.02 eV has been taken off its energy there. This state has no moments, and no run started with one on the solute.", "On Ir the Al would change the volume by −4.2 Å³, and has 6 O at 1.96 Å. On O1 it would change the volume by +9.9 Å³, ends 2.49 Å off the site, and has 4 O at 1.80 to 2.02 Å. On O2 it would change the volume by +17.6 Å³, and has 2 Ir at 2.20 Å.", "No site between the atoms was calculated. Each cell was relaxed again after the Al had been pushed 0.3 Å off its place, so that no symmetry could hold it. That lowered the cell's energy by 1.11 eV for the lone Al on Bi and 8.29 eV for the lone Al on O1, and the results above are for those forms. A lower form may still have been missed. Zero-point motion and the entropy of vibrations are left out."]}, "run_times": {"this_property": ["Choice of a supercell: 1 s on 16 vCPUs (AMD EPYC).", "r²SCAN single point (22 atoms, 8×8×8 k-mesh): 7 s on 16 vCPUs (AMD EPYC).", "r²SCAN single point, 17 runs: from 7 s (22 atoms, 8×8×8 k-mesh) to 6.8 min (88 atoms, 128 k-points) on 16 vCPUs (AMD EPYC), summing to 46 min.", "r²SCAN relaxation in a fixed cell, 14 runs (88 atoms, 3×3×3 k-mesh): from 32 s (6 steps) to 5.4 min (19 steps) on 16 vCPUs (AMD EPYC), summing to 27 min.", "Together these used 20 vCPU-hours.", "Its runs, timed or not, include those on the perfect crystal, but not any shared ones behind its elements' energies and its competing phases."]}}